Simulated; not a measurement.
{"subject": "Diffusion of one Bi adatom at a close-packed step of Al(100)", "series": ["Adatoms at a close-packed step of Al(100), in which the adatom changes", "Bi adatoms at a close-packed step of metals' fcc (100) faces, in which the substrate's metal changes"], "substrate": "The cell has Al₈₀ and one adatom, in 11.28 × 12.93 Å at 84°, and is 23.8 Å high. It was cut from the fcc crystal (a = 3.990 Å in r²SCAN+rVV10), with close-packed rows along x, and its lowest 40 atoms are held. The slab is the vicinal (9 1 1) face, whose straight steps have no kinks and lie only four or five rows apart. The clean slab was relaxed in each semilocal method, also from one random shake, which found nothing lower by over 0.02 eV. No other reconstruction was tried, whatever the real face does.", "method": {"r²SCAN+rVV10": "Plane-wave PAW in the DFT code, with a cutoff of 450 eV (the middle of a smooth one), 3 × 3 k-points centred on Γ, Gaussian smearing of 0.15 eV extrapolated to zero, and a dipole correction. Spin is collinear, with a free moment. Each site and saddle is converged to 0.03 eV/Å on DFT's own forces, and each saddle's DFT curvature along its path is negative or nearly zero, unless a doubt says otherwise. Forces had an SCF tolerance of 1e-6 eV an atom, which is looser than the default. Each energy had the default, and the program's search for lower electronic states.", "PBEsol": "Converged in the same way at its own lattice constant (+0.6%), with a cutoff of 420 eV. Its points began at r²SCAN+rVV10's, and it had no search of its own for other sites or paths.", "RPBE": "Converged in the same way at its own lattice constant (+1.9%), with a cutoff of 420 eV. Its points began at r²SCAN+rVV10's, and it had no search of its own for other sites or paths.", "search": "The learned potential PET-MAD-S v1.6.0, corrected to this case's 42 r²SCAN+rVV10 points, proposed the structures. From 20 unlike places it found 5 sites and traced 7 paths between sites, and 3 exchanges with one surface atom, of which DFT followed the lowest if it came within about 0.6 eV of the hops. Every energy here is DFT's, but which sites a saddle joins, and the stability of each point in other directions, rest on that corrected potential.", "left_out": "The energies have no zero-point or thermal part, and no spin–orbit coupling. The cell is neutral, and the surface has no defects but those named."}, "known_errors": ["Against 5 measured barriers along steps, r²SCAN+rVV10's median error is 35% (0.27 eV), and against 10 measured Ehrlich–Schwoebel barriers it is 0.15 eV (120% of their mean size), with 0.68 eV the worst. PBEsol's are 39% and 136%, and RPBE's 30% and 98%. Always guessing the median measured value would err by 18% and 0.05 eV (44%), so both miss our marks. It was noticed afterwards that one measured descent probably counts from a trap at the step's brink. Counted so, r²SCAN+rVV10's median error falls to 0.10 eV (85%), which still misses. Real steps have kinks, at which descent can be easier. On flat faces, mostly of metals, r²SCAN+rVV10's barriers have a median error of 26% against 87 measurements, which misses our mark of 20%.", "Against 26 measured adsorption energies of metal atoms, nearly all on metals, r²SCAN+rVV10's median error is 26% (0.53 eV; always guessing the measured median gives 15%), and it binds too strongly in 21. That misses our mark of 10%.", "A harder search from other starts, begun on another potential, was made for 7 random cases of this sort (1 slower one had not ended, and may do worse). It changed none of 27 barriers by over 0.03 eV, and 1 more had a value in only one of the searches. Rearranged structures are only met by chance, and it met one over 0.1 eV below the usual search's lowest in none of those cases.", "In 4 random cases at steps, one more layer with a finer k-mesh and more vacuum changed barriers by a mean of 0.02 eV (4% of their mean size) and at most 0.05 eV, and adsorption energies by a mean of 0.01 eV (1% or less of their mean size) and at most 0.01 eV. It changed one case's Ehrlich–Schwoebel barriers by more, from +0.09 to -0.06 eV by a hop, and from -0.07 to -0.16 by exchange. Wider terraces weren't tried. "], "meanings": "An adsorption energy is from the clean slab and the free atom, and is negative where the atom binds. The terrace's hop runs along the step, between the first and second rows behind the edge's own. A barrier for descending counts from the lowest site at the brink, or from the terrace's if the brink has none. An Ehrlich–Schwoebel barrier is the descent's saddle less that of the terrace's hop. In an exchange the adatom takes the place of an atom of the edge, and pushes it out to the step's foot. Exchange on the terrace and along the foot isn't covered, though on some (100) faces it is the terrace's easier move.", "energies_eV": {"barrier for hopping on the terrace": {"r²SCAN+rVV10": 0.649, "PBEsol": 0.581, "RPBE": 0.539}, "barrier for hopping along the step's foot": {"r²SCAN+rVV10": 0.376, "PBEsol": 0.347, "RPBE": 0.329}, "barrier for descending by a hop": {"r²SCAN+rVV10": 0.896, "PBEsol": 0.868, "RPBE": 0.737}, "Ehrlich–Schwoebel barrier, by a hop": {"r²SCAN+rVV10": 0.247, "PBEsol": 0.278, "RPBE": 0.182}, "barrier for descending by exchange": {"r²SCAN+rVV10": 1.069, "PBEsol": 0.98, "RPBE": 0.961}, "Ehrlich–Schwoebel barrier, by exchange": {"r²SCAN+rVV10": 0.421, "PBEsol": 0.389, "RPBE": 0.406}, "energy at the step's foot, from the terrace": {"r²SCAN+rVV10": -0.007, "PBEsol": -0.071}, "adsorption energy at the step's foot": {"r²SCAN+rVV10": -3.245, "PBEsol": -3.618, "RPBE": -2.766}}, "agreement_between_methods": ["The barrier for hopping along the step's foot spans 0.047 eV among these 3 methods, or 13% of their mean size.", "They disagree on the sign of the energy at the step's foot, from the terrace.", "The adsorption energy at the step's foot spans 0.852 eV among these 3 methods, or 27% of their mean size.", "Of descent by a hop and descent by exchange, descent by a hop is lower in r²SCAN+rVV10, PBEsol and RPBE."], "rates_per_second": {"about": "At 25, 100, 250 and 400 °C, for crossing one copy of that saddle from the site that its barrier counts from, by transition-state theory with no tunnelling or recrossing. Every method takes r²SCAN+rVV10's prefactors, which treat the adatom alone, on a held slab, as a quantum harmonic oscillator. The prefactors haven't been checked against measurements, and an error of 0.1 eV in a barrier changes a rate 49-fold at 25 °C and 5.6-fold at 400 °C.", "hopping on the terrace": {"prefactor": "1.4e12, 1.4e12, 1.4e12, 1.4e12 (from vibrations of 1.7, 1.7 and 3.1 THz at the site, and 1.9 and 3.3 THz across the saddle)", "r²SCAN+rVV10": "1.5e1, 2.4e3, 7.7e5, 1.9e7", "PBEsol": "2.1e2, 2.0e4, 3.5e6, 6.1e7", "RPBE": "1.1e3, 7.2e4, 8.8e6, 1.3e8", "fastest_over_slowest": "72, 31, 11, 6.7"}, "hopping along the step's foot": {"prefactor": "1.6e12, 1.6e12, 1.6e12, 1.6e12 (from vibrations of 1.6, 1.7 and 2.8 THz at the site, and 1.6 and 2.9 THz across the saddle)", "r²SCAN+rVV10": "7.3e5, 1.4e7, 3.9e8, 2.5e9", "PBEsol": "2.2e6, 3.4e7, 7.5e8, 4.1e9", "RPBE": "4.5e6, 5.9e7, 1.1e9, 5.7e9", "fastest_over_slowest": "6.2, 4.3, 2.8, 2.2"}, "descending by a hop": {"prefactor": "1.3e12, 1.3e12, 1.3e12, 1.3e12 (from vibrations of 1.6, 1.7 and 3.1 THz at the site, and 2.1 and 3.0 THz across the saddle)", "r²SCAN+rVV10": "9.4e-4, 1.0e0, 3.1e3, 2.6e5", "PBEsol": "2.8e-3, 2.5e0, 5.7e3, 4.2e5", "RPBE": "4.6e-1, 1.5e2, 1.0e5, 4.0e6", "fastest_over_slowest": "4.9e2, 1.4e2, 34, 16"}, "descending by exchange": {"prefactor": "1.4e12, 1.4e12, 1.4e12, 1.4e12 (assumed to be that for hopping on the terrace, so these rates may be tenfold off or more)", "r²SCAN+rVV10": "1.2e-6, 5.0e-3, 6.9e1, 1.4e4", "PBEsol": "3.7e-5, 8.0e-2, 5.0e2, 6.3e4", "RPBE": "7.8e-5, 1.4e-1, 7.6e2, 8.8e4", "fastest_over_slowest": "67, 29, 11, 6.4"}}, "sites_and_saddles_in_r²SCAN+rVV10": {"terrace site": {"nearest_neighbours_A": "1 Al at 2.84, 1 Al at 2.85, 1 Al at 2.89, 1 Al at 2.90", "distance_beyond_the_edge's_row_A": -4.03, "height_over_the_edge's_row_A": 2.0, "most_displaced_atom_of_the_slab": "Al, by 0.12 Å", "adatom's_Hirshfeld_moment_muB": 0.0, "change_in_the_work_function_eV": -0.11, "atoms_around_the_adatom_A": "Bi 0.00 0.00 0.00; Al 1.46 1.68 -1.77; Al -1.47 1.67 -1.77; Al 1.44 -1.20 -2.20; Al -1.45 -1.21 -2.20; Al 0.00 0.54 -3.97"}, "saddle on the terrace": {"energy_over_the_terrace_site_eV": 0.649, "nearest_neighbours_A": "1 Al at 2.66, 1 Al at 2.72", "distance_beyond_the_edge's_row_A": -3.97, "height_over_the_edge's_row_A": 2.13, "most_displaced_atom_of_the_slab": "Al, by 0.25 Å", "adatom's_Hirshfeld_moment_muB": 0.0, "change_in_the_work_function_eV": -0.06, "adatom's_rough_share_of_the_motion_along_the_path": 0.91, "atoms_around_the_adatom_A": "Bi 0.00 0.00 0.00; Al -0.01 1.73 -2.02; Al -0.01 -1.28 -2.40; Al 2.83 1.53 -1.85; Al -2.83 1.54 -1.85; Al 2.84 -1.22 -2.31; Al -2.84 -1.22 -2.31"}, "site at the brink": {"energy_over_the_terrace_site_eV": 0.0, "nearest_neighbours_A": "2 Al at 2.84, 2 Al at 2.91", "distance_beyond_the_edge's_row_A": -1.16, "height_over_the_edge's_row_A": 1.98, "most_displaced_atom_of_the_slab": "Al, by 0.15 Å", "adatom's_Hirshfeld_moment_muB": 0.0, "change_in_the_work_function_eV": -0.15, "atoms_around_the_adatom_A": "Bi 0.00 0.00 0.00; Al -1.48 1.56 -1.85; Al 1.48 1.56 -1.85; Al 1.45 -1.27 -2.18; Al -1.44 -1.27 -2.19; Al 0.00 0.47 -3.98"}, "saddle of the descent by a hop": {"energy_over_the_terrace_site_eV": 0.896, "nearest_neighbours_A": "2 Al at 2.68", "distance_beyond_the_edge's_row_A": 1.0, "height_over_the_edge's_row_A": 1.95, "most_displaced_atom_of_the_slab": "Al, by 0.17 Å", "adatom's_Hirshfeld_moment_muB": 0.49, "cell's_moment_muB": 0.54, "change_in_the_work_function_eV": 0.01, "adatom's_rough_share_of_the_motion_along_the_path": 0.83, "atoms_around_the_adatom_A": "Bi 0.00 0.00 0.00; Al 1.57 -0.66 -2.07; Al -1.57 -0.66 -2.07; Al 0.00 1.13 -3.62; Al 1.41 -3.44 -2.49; Al -1.41 -3.44 -2.49"}, "saddle of the descent by exchange": {"energy_over_the_terrace_site_eV": 1.07, "nearest_neighbours_A": "1 Al at 2.81, 1 Al at 2.84, 1 Al at 2.95", "distance_beyond_the_edge's_row_A": -0.14, "height_over_the_edge's_row_A": 1.72, "most_displaced_atom_of_the_slab": "Al, by 2.02 Å, with its neighbours 1 Al at 2.58, 1 Al at 2.64, 1 Bi at 2.84 Å", "adatom's_Hirshfeld_moment_muB": 0.0, "change_in_the_work_function_eV": -0.01, "adatom's_rough_share_of_the_motion_along_the_path": 0.28, "atoms_around_the_adatom_A": "Bi 0.00 0.00 0.00; Al 2.17 0.51 -1.72; Al -0.73 2.39 -1.34; Al -0.63 -2.07 -2.00; Al 2.19 -2.31 -2.10; Al -3.39 0.50 -1.71; Al 0.76 -0.57 -3.89"}, "site at the step's foot": {"energy_over_the_terrace_site_eV": -0.007, "nearest_neighbours_A": "2 Al at 2.88, 1 Al at 2.95, 1 Al at 2.96, 1 Al at 3.10", "distance_beyond_the_edge's_row_A": 3.09, "height_over_the_edge's_row_A": 0.12, "most_displaced_atom_of_the_slab": "Al, by 0.09 Å", "adatom's_Hirshfeld_moment_muB": 0.0, "change_in_the_work_function_eV": -0.08, "atoms_around_the_adatom_A": "Bi 0.00 0.00 0.00; Al 1.46 1.63 -1.87; Al -1.48 1.63 -1.86; Al 1.45 -1.23 -2.26; Al -1.46 -1.23 -2.26; Al 0.00 -3.05 -0.54; Al 0.00 0.50 -4.07; Al 2.84 -3.02 -0.60; Al -2.84 -3.02 -0.60"}, "saddle along the step's foot": {"energy_over_the_terrace_site_eV": 0.369, "nearest_neighbours_A": "1 Al at 2.77, 1 Al at 2.86, 1 Al at 3.03, 1 Al at 3.04", "distance_beyond_the_edge's_row_A": 2.53, "height_over_the_edge's_row_A": 0.43, "most_displaced_atom_of_the_slab": "Al, by 0.24 Å", "adatom's_Hirshfeld_moment_muB": 0.0, "change_in_the_work_function_eV": -0.08, "adatom's_rough_share_of_the_motion_along_the_path": 0.89, "atoms_around_the_adatom_A": "Bi 0.00 0.00 0.00; Al -0.43 -0.65 -2.66; Al 1.17 -2.49 -0.77; Al -0.41 2.20 -2.04; Al -1.81 -2.31 -0.80; Al 2.48 -0.60 -2.46; Al 2.44 2.19 -2.06; Al -3.26 -0.60 -2.50"}}, "clean_surface": {"work_function_eV": {"r²SCAN+rVV10": 4.39, "PBEsol": 4.31, "RPBE": 4.2}}, "free_atom": {"moment_muB": {"r²SCAN+rVV10": 3.0, "PBEsol": 3.0, "RPBE": 3.0}}, "run_times": ["r²SCAN+rVV10 relaxation of a bulk metal in the DFT code (1 atoms): 7 s on 8 vCPUs (AMD EPYC).", "r²SCAN+rVV10 relaxation of a clean slab (80 atoms): 227 s on 16 vCPUs (Intel Xeon 6975P-C).", "search for sites and paths on the learned potential PET-MAD-S v1.6.0 (81 atoms): 353 s on 8 vCPUs (Intel Xeon).", "r²SCAN+rVV10 single points that steer the search in the DFT code, 5 runs (81 atoms): 14 to 17 s each on one H100.", "search for sites and paths on the learned potential PET-MAD-S v1.6.0, corrected to the DFT points so far, 3 runs (81 atoms): 281 to 815 s each on 8 vCPUs (AMD EPYC, Intel Xeon).", "r²SCAN+rVV10 points that settle a minimum, and its search for lower states, in the DFT code, 4 runs (81 atoms): 24 to 45 s each on one H100.", "r²SCAN+rVV10 points that settle a saddle, and its search for lower states, in the DFT code, 5 runs (81 atoms): 27 to 76 s each on one H100.", "r²SCAN+rVV10 single point of a clean slab, with the search for lower states, in the DFT code (80 atoms): 194 s on 16 vCPUs (Intel Xeon).", "r²SCAN+rVV10 states of a free atom in the DFT code (1 atoms): 44 s on 8 vCPUs (AMD EPYC).", "r²SCAN+rVV10 single points for the adatom's vibrations in the DFT code, 6 runs (81 atoms): 16 to 33 s each on one H100.", "PBEsol relaxation of a bulk metal in the DFT code (1 atoms): 5 s on 8 vCPUs (AMD EPYC).", "PBEsol relaxation of a clean slab, 2 runs (80 atoms): 22 to 77 s each on 16 vCPUs (Intel Xeon).", "PBEsol single point of a clean slab, with the search for lower states, in the DFT code (80 atoms): 128 s on 16 vCPUs (Intel Xeon).", "PBEsol states of a free atom in the DFT code (1 atoms): 13 s on 8 vCPUs (AMD EPYC).", "PBEsol points that settle a minimum, and its search for lower states, in the DFT code, 3 runs (81 atoms): 23 to 30 s each on one H100.", "PBEsol points that settle a saddle, and its search for lower states, in the DFT code, 5 runs (81 atoms): 28 to 56 s each on one H100.", "RPBE relaxation of a bulk metal in the DFT code (1 atoms): 6 s on 8 vCPUs (AMD EPYC).", "RPBE relaxation of a clean slab, 2 runs (80 atoms): 27 to 114 s each on 16 vCPUs (Intel Xeon, Intel Xeon 6975P-C).", "RPBE single point of a clean slab, with the search for lower states, in the DFT code (80 atoms): 258 s on 16 vCPUs (AMD EPYC 9755).", "RPBE states of a free atom in the DFT code (1 atoms): 14 s on 8 vCPUs (AMD EPYC).", "RPBE points that settle a minimum, and its search for lower states, in the DFT code, 3 runs (81 atoms): 28 to 32 s each on one H100.", "RPBE points that settle a saddle, and its search for lower states, in the DFT code, 5 runs (81 atoms): 27 to 47 s each on one H100."]}